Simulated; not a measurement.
{"material": "amorphous SiO₂/largely crystalline HfO₂ with an oxide layer of 75% Ta and 25% In", "family": "dipole layers between amorphous silica and largely crystalline hafnia", "design": {"dopant": "In", "codopant": "Ta", "share": 75}, "added_cations_1e14_per_cm2": {"In": 1.81, "Ta": 5.44}, "method": "Learned potentials made this structure. NEP89 quenched the two films, and PET-MAD relaxed them, and then, with every mass set to 25 u, melted the middle of the stack at 5000 K, held it at 3200 K for 4.5 ps, cooled it to 1400 K in 9 ps and then to 100 K, and relaxed it. r²SCAN at 500 eV (PAW, Γ point, dipole correction) then relaxed it for up to 12 steps, towards 0.12 eV/Å. Atoms tagged 0 stayed where the potentials put them, and those tagged 2 moved as one body. The undoped stacks' and crystalline oxides' values were calculated beforehand in the DFT code, with the same PAW files. A threshold shift is the vacuum step of a blank, which is the same stack with a layer of HfO₂, less this stack's.", "check_against_measurements": "This method missed its check: for six elements, differences between mean shifts were 0.32 V off, where 0.25 was allowed and predicting no change gives 0.44. That supports a large change's direction, and not its size. The other quantities are unchecked. No measured shift was compared for In.", "limits": "There is no silicon channel, gate metal or fixed charge, and the layer was put at the interface by hand. The potentials have no explicit long-range electrostatics. PET-MAD's energies favour large dipoles more than r²SCAN's do, so it probably exaggerates differences between layers. The slab's free faces can set its gap. The melt's height is fixed by an assumed volume for each oxide, which the added thickness mostly repeats.", "note": "This is one small glass. Its step scatters from glass to glass by 0.6 to 1.2 V, depending on the layer, so only the mean of many is a prediction. A state's shares are as the DFT code divides it among the atoms, and another division would give other shares.", "zero_of_the_shifts": "The blank only adds HfO₂ to HfO₂, which should shift nothing, yet its vacuum step lies 0.26 ± 0.05 V from that of the stack with no layer, for an unknown cause. So the zero of these shifts is unsure by about that much, and those from the blank were mostly more negative than the measured ones. This layer's mean shift is negative from the blank and positive from the stack with no layer, so the calculation doesn't show which way it moves a threshold.", "threshold_shift_of_all_cells_V": {"mean": -0.148, "standard_error": 0.063, "cells": 125, "mean_from_the_stack_with_no_layer": 0.108}, "r2SCAN": {"vacuum_step_hafnia_less_silica_eV": -0.505, "slab_gap_eV": 2.971, "highest_filled_state_shares": {"Si": 0.0, "O": 0.95, "Hf": 0.05, "In": 0.0, "Ta": 0.0}, "lowest_empty_state_shares": {"Si": 0.0, "O": 0.33, "Hf": 0.05, "In": 0.01, "Ta": 0.61}, "threshold_shift_V": -1.412, "largest_force_left_eV_per_angstrom": 0.094, "dopants": {"In": {"effective_coordination_number": 4.11, "oxygen_bond_angstrom": 2.049, "share_of_its_oxygens_on_Si": 0.67, "share_of_its_oxygens_on_Hf": 0.33}, "Ta": {"effective_coordination_number": 5.32, "oxygen_bond_angstrom": 1.961, "share_of_its_oxygens_on_Si": 0.24, "share_of_its_oxygens_on_Hf": 0.56}}, "Si_O_Si_bridges": 42, "oxygens_on_one_Si": 12, "O_O_bonds": 0}, "structure_from_the_learned_potentials": {"cell_angstrom": [10.5, 10.5, 29.0], "elements": "Si Si O O Si O Si O O O O O Si O O O Si O O O O Si O O Si O O O O O Si O O O O O O Si O O Si O O O Si O O O O O O Si O Si O O O Si O Si Si O Si Si Si Si Si O Si O Si O O O O Hf O Hf O O Hf O O Hf Hf Hf O Hf Hf O Hf O O O O O O O O Hf Hf O O O Hf Hf O Hf O O O O O Hf O O Hf Hf O O O Hf O O O O O Hf O O O Hf Hf O O O O Hf Hf Hf O O O O In O O Ta Ta O O O Ta Ta O O O O O O O Ta Ta O In O O O O O", "tags": "11101100101010010100111100111001100011101110011100100000011110100000011022212222111112112111122221212221221222112112221111211121112221221121212111111111111111111111111111", "positions_angstrom": [[9.378, 8.928, 10.999], [8.676, 1.4, 10.597], [6.532, 6.568, 10.534], [8.092, 8.083, 7.514], [0.225, 2.839, 8.858], [8.655, 10.349, 10.999], [3.524, 4.917, 7.539], [3.116, 3.634, 6.595], [4.027, 0.143, 10.564], [4.098, 6.416, 5.047], [2.957, 2.488, 10.522], [0.769, 2.7, 5.618], [1.592, 8.287, 11.335], [2.774, 8.664, 6.017], [2.64, 6.227, 7.18], [7.706, 1.546, 9.354], [5.498, 5.743, 5.679], [0.872, 4.075, 9.738], [1.29, 6.825, 5.091], [4.812, 10.078, 5.611], [5.004, 8.398, 9.589], [2.456, 4.005, 10.206], [9.745, 7.459, 15.938], [6.046, 2.311, 18.411], [6.309, 0.128, 5.805], [5.06, 5.32, 7.186], [8.068, 2.312, 11.809], [2.521, 8.509, 10.037], [3.43, 4.598, 9.078], [6.863, 2.955, 7.249], [2.055, 2.389, 6.574], [5.14, 1.963, 8.993], [0.808, 6.833, 11.495], [10.346, 6.828, 7.433], [1.585, 2.335, 8.132], [8.13, 5.674, 8.527], [9.245, 7.865, 9.753], [6.523, 0.759, 15.476], [5.36, 2.248, 11.593], [6.619, 6.899, 5.623], [6.671, 3.174, 11.743], [10.109, 1.883, 10.014], [4.543, 7.475, 12.131], [3.594, 10.123, 8.046], [2.75, 7.057, 5.786], [8.804, 5.33, 11.104], [6.764, 4.015, 10.325], [2.29, 8.47, 12.781], [6.418, 1.572, 5.046], [9.166, 7.465, 5.192], [6.528, 4.2, 13.02], [3.431, 10.082, 6.44], [10.021, 4.987, 5.681], [7.791, 7.989, 5.906], [2.642, 0.963, 6.076], [6.151, 4.342, 5.072], [6.517, 0.387, 7.39], [5.66, 7.854, 10.974], [0.42, 9.371, 11.156], [3.762, 9.432, 9.509], [4.378, 1.72, 10.406], [9.66, 3.036, 7.601], [7.51, 5.407, 10.044], [9.029, 7.041, 8.353], [10.364, 6.546, 5.822], [6.956, 3.012, 5.615], [6.589, 1.735, 8.276], [8.534, 3.008, 5.219], [9.867, 3.431, 6.026], [7.668, 9.888, 15.344], [3.623, 7.822, 13.449], [7.341, 9.453, 5.353], [6.102, 7.326, 23.948], [8.494, 9.075, 21.94], [3.294, 0.325, 23.895], [3.311, 5.491, 16.352], [5.773, 2.076, 22.137], [9.911, 0.322, 22.426], [6.101, 0.326, 23.948], [3.244, 9.076, 21.938], [0.346, 3.942, 18.555], [2.642, 3.788, 17.494], [0.928, 1.894, 18.025], [3.018, 2.036, 19.844], [0.767, 10.436, 18.689], [7.245, 9.075, 23.525], [1.65, 8.52, 19.109], [5.9, 0.33, 18.71], [4.66, 7.325, 22.421], [2.767, 3.86, 14.985], [5.708, 7.026, 18.584], [0.349, 5.277, 13.72], [7.162, 2.13, 15.998], [5.773, 5.575, 22.136], [3.244, 2.076, 21.939], [0.852, 0.322, 23.951], [3.244, 5.578, 21.939], [3.154, 0.285, 18.153], [8.542, 3.826, 23.9], [8.586, 5.805, 19.794], [1.997, 5.572, 23.526], [6.101, 3.826, 23.95], [0.522, 9.074, 22.138], [7.632, 9.856, 17.95], [7.246, 5.574, 23.526], [1.997, 2.073, 23.526], [1.781, 3.65, 19.996], [7.246, 2.074, 23.526], [0.852, 3.823, 23.954], [3.292, 3.825, 23.894], [7.167, 7.403, 19.843], [6.989, 5.08, 18.608], [8.494, 2.076, 21.942], [3.346, 9.799, 16.348], [9.855, 0.077, 20.094], [3.294, 7.326, 23.897], [9.909, 7.323, 22.426], [4.66, 3.826, 22.422], [4.21, 7.221, 20.228], [7.014, 10.473, 20.232], [4.295, 3.699, 20.271], [3.13, 5.3, 19.831], [0.522, 5.573, 22.139], [4.488, 0.473, 20.278], [9.71, 5.633, 17.786], [9.67, 7.37, 20.332], [0.521, 2.074, 22.141], [1.837, 2.538, 16.178], [4.303, 5.654, 18.156], [2.916, 7.596, 16.828], [0.853, 7.323, 23.951], [1.998, 9.072, 23.525], [9.909, 3.823, 22.427], [5.227, 5.06, 15.662], [8.543, 7.326, 23.901], [8.543, 0.324, 23.899], [8.906, 2.99, 18.124], [8.448, 9.17, 19.874], [4.661, 0.327, 22.423], [3.361, 9.22, 19.839], [5.772, 9.076, 22.135], [1.926, 0.375, 20.286], [8.494, 5.577, 21.941], [6.411, 7.137, 14.128], [2.337, 4.887, 13.331], [8.654, 5.86, 14.039], [6.571, 8.976, 11.639], [9.73, 6.25, 12.417], [6.67, 5.39, 14.529], [1.536, 5.956, 18.702], [4.243, 8.917, 14.485], [2.571, 0.864, 15.475], [0.994, 7.512, 17.436], [9.849, 5.388, 15.681], [3.309, 6.458, 14.268], [5.376, 0.197, 16.503], [7.9, 4.729, 15.991], [1.21, 5.99, 16.112], [2.773, 4.922, 11.457], [1.261, 9.4, 16.78], [4.93, 8.916, 18.457], [8.306, 8.625, 16.654], [7.285, 3.429, 17.542], [6.962, 7.424, 16.94], [6.264, 9.219, 13.6], [9.76, 4.219, 20.202], [9.04, 8.015, 12.346], [9.759, 8.708, 18.074], [6.066, 0.725, 13.951], [0.072, 3.649, 16.039]]}, "structure_after_r2SCAN": {"cell_angstrom": [10.5, 10.5, 29.0], "elements": "Si Si O O Si O Si O O O O O Si O O O Si O O O O Si O O Si O O O O O Si O O O O O O Si O O Si O O O Si O O O O O O Si O Si O O O Si O Si Si O Si Si Si Si Si O Si O Si O O O O Hf O Hf O O Hf O O Hf Hf Hf O Hf Hf O Hf O O O O O O O O Hf Hf O O O Hf Hf O Hf O O O O O Hf O O Hf Hf O O O Hf O O O O O Hf O O O Hf Hf O O O O Hf Hf Hf O O O O In O O Ta Ta O O O Ta Ta O O O O O O O Ta Ta O In O O O O O", "tags": "11101100101010010100111100111001100011101110011100100000011110100000011022212222111112112111122221212221221222112112221111211121112221221121212111111111111111111111111111", "positions_angstrom": [[9.485, 8.871, 11.015], [8.725, 1.324, 10.557], [6.485, 6.438, 10.408], [8.092, 8.083, 7.514], [0.233, 2.836, 8.851], [8.787, 10.299, 10.997], [3.524, 4.917, 7.539], [3.116, 3.634, 6.595], [4.1, 0.127, 10.559], [4.098, 6.416, 5.047], [2.994, 2.476, 10.546], [0.769, 2.7, 5.618], [1.718, 8.247, 11.344], [2.774, 8.664, 6.017], [2.64, 6.227, 7.18], [7.709, 1.46, 9.345], [5.498, 5.743, 5.679], [0.883, 4.051, 9.752], [1.29, 6.825, 5.091], [4.812, 10.078, 5.611], [5.106, 8.43, 9.464], [2.477, 3.987, 10.208], [10.308, 7.296, 15.845], [6.489, 2.084, 18.266], [6.309, 0.128, 5.805], [5.06, 5.32, 7.186], [8.159, 2.216, 11.79], [2.629, 8.482, 10.037], [3.434, 4.562, 9.062], [6.863, 2.955, 7.249], [2.055, 2.389, 6.574], [5.154, 1.982, 9.002], [0.908, 6.808, 11.438], [10.346, 6.828, 7.433], [1.585, 2.335, 8.132], [8.13, 5.674, 8.527], [9.307, 7.846, 9.745], [7.058, 0.522, 15.318], [5.42, 2.228, 11.607], [6.619, 6.899, 5.623], [6.782, 3.086, 11.731], [10.138, 1.833, 9.962], [4.653, 7.482, 11.958], [3.594, 10.123, 8.046], [2.75, 7.057, 5.786], [8.847, 5.345, 11.104], [6.887, 3.918, 10.311], [2.438, 8.373, 12.788], [6.418, 1.572, 5.046], [9.166, 7.465, 5.192], [6.76, 4.1, 13.01], [3.431, 10.082, 6.44], [10.021, 4.987, 5.681], [7.791, 7.989, 5.906], [2.642, 0.963, 6.076], [6.151, 4.342, 5.072], [6.517, 0.387, 7.39], [5.766, 7.81, 10.815], [0.533, 9.321, 11.178], [3.836, 9.428, 9.491], [4.419, 1.713, 10.425], [9.66, 3.036, 7.601], [7.564, 5.342, 10.036], [9.029, 7.041, 8.353], [10.364, 6.546, 5.822], [6.956, 3.012, 5.615], [6.589, 1.735, 8.276], [8.534, 3.008, 5.219], [9.867, 3.431, 6.026], [8.184, 9.666, 15.166], [3.842, 7.737, 13.344], [7.341, 9.453, 5.353], [6.676, 7.105, 23.808], [9.068, 8.854, 21.801], [3.868, 0.104, 23.756], [3.712, 5.286, 16.286], [6.347, 1.854, 21.997], [10.485, 0.101, 22.286], [6.675, 0.105, 23.809], [3.818, 8.855, 21.799], [0.854, 3.698, 18.404], [3.101, 3.55, 17.329], [1.37, 1.671, 17.815], [3.626, 1.821, 19.72], [1.298, 10.256, 18.566], [7.819, 8.854, 23.386], [2.191, 8.331, 18.963], [6.426, 0.088, 18.554], [5.234, 7.104, 22.282], [3.218, 3.691, 14.837], [6.236, 6.783, 18.435], [0.537, 5.105, 13.605], [7.716, 1.865, 15.884], [6.347, 5.354, 21.996], [3.818, 1.855, 21.799], [1.426, 0.101, 23.812], [3.818, 5.358, 21.8], [3.733, 0.126, 18.025], [9.116, 3.605, 23.76], [9.104, 5.573, 19.68], [2.571, 5.351, 23.387], [6.675, 3.605, 23.81], [1.096, 8.853, 21.999], [8.165, 9.639, 17.795], [7.82, 5.354, 23.387], [2.571, 1.852, 23.386], [2.334, 3.402, 19.807], [7.82, 1.853, 23.387], [1.426, 3.602, 23.814], [3.866, 3.604, 23.755], [7.704, 7.188, 19.674], [7.486, 4.857, 18.472], [9.068, 1.855, 21.802], [3.848, 9.642, 16.218], [10.401, -0.149, 19.973], [3.868, 7.105, 23.758], [10.483, 7.102, 22.287], [5.234, 3.605, 22.282], [4.766, 7.004, 20.093], [7.559, 10.255, 20.069], [4.84, 3.515, 20.129], [3.635, 5.089, 19.718], [1.096, 5.352, 22.0], [5.05, 0.23, 20.147], [10.151, 5.394, 17.658], [10.211, 7.123, 20.181], [1.095, 1.852, 22.002], [2.283, 2.337, 15.998], [4.772, 5.456, 18.049], [3.412, 7.417, 16.68], [1.427, 7.102, 23.811], [2.572, 8.851, 23.386], [10.483, 3.602, 22.288], [5.619, 4.939, 15.617], [9.117, 7.104, 23.761], [9.117, 0.103, 23.759], [9.372, 2.754, 18.027], [8.992, 8.948, 19.736], [5.235, 0.106, 22.284], [3.903, 8.999, 19.711], [6.346, 8.855, 21.996], [2.48, 0.181, 20.136], [9.068, 5.356, 21.802], [6.621, 6.972, 13.92], [2.554, 4.802, 13.33], [8.948, 5.93, 14.112], [6.798, 8.833, 11.452], [9.891, 6.184, 12.395], [7.022, 5.293, 14.478], [2.065, 5.738, 18.504], [4.564, 8.819, 14.32], [3.094, 0.698, 15.333], [1.518, 7.353, 17.28], [10.236, 5.216, 15.635], [3.635, 6.35, 14.146], [5.911, -0.054, 16.336], [8.311, 4.47, 15.856], [1.662, 5.802, 15.959], [2.803, 4.94, 11.42], [1.779, 9.247, 16.653], [5.459, 8.685, 18.311], [8.816, 8.435, 16.5], [7.763, 3.183, 17.416], [7.48, 7.196, 16.739], [6.609, 9.022, 13.448], [10.321, 4.002, 20.063], [9.187, 7.96, 12.37], [10.279, 8.502, 17.943], [6.568, 0.529, 13.799], [0.52, 3.49, 15.904]]}, "run_times": ["melt and quench of 2 cells with the learned potential PET-MAD, 64 runs (170 atoms): 2,376 to 5,275 s each on 4 vCPUs (AMD EPYC, Intel Xeon).", "r²SCAN relaxation, 128 runs (170 atoms): 103 to 959 s each on 16 vCPUs (AMD EPYC, Intel Xeon).", "HSE06 single point, 4 runs (170 atoms): 453 to 756 s each on 16 vCPUs (AMD EPYC, Intel Xeon)."]}